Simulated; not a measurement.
{"material": "amorphous Ge₃₀Ga₉Te₃₁Se₃₀", "family": "selector and phase-change alloys", "design": {"base": "Ge", "second": "Te", "second_percent": 31, "third": "Se", "third_percent": 30, "fourth": "Ga", "fourth_percent": 9}, "nominal_atomic_percent": {"Ga": 9.0, "Ge": 30.0, "Se": 30.0, "Te": 31.0}, "method": "One cell of this glass, which learned potentials quenched from the melt and DFT then relaxed. One cell's values scatter about the glass's. The melts were cooled under a load, which was chosen to bring six trial glasses near their measured densities. So fast a quench leaves more disorder than a real glass has, and the composition may really crystallise or unmix. VASP then calculated the cells in r²SCAN+rVV10 at one k-point, without spin. A cell counts as relaxed if no force is over 0.15 eV/Å. A learned potential proposes how the ions follow a strain or a field, and directions in which it slides are pinned. That can leave one cell's modulus a fifth too high. The moduli are Voigt's averages, an upper bound. Neighbours are counted within 0.4 Å of the sum of their covalent radii but not across four-membered rings, and their means are over the atoms. The mean bond length averages each kind of bond's median. The formation energy is from the elements' crystals and molecules, whose runs had their own cutoff and k-meshes, with no correction. The electrons' responses are plain r²SCAN's. The spectrum is of independent electrons on a finer mesh, with the empty bands raised by HSE06's shift. Tauc's line is fitted where α is 100,000 to 400,000 per cm. The index is at 1550 nm, from that spectrum alone. The index leaves out the defects' absorption, below the Tauc gap or under 0.25 eV in r²SCAN. A nearly gapless cell's index can be a fifth from the others'.", "check_against_measurements": {"summary": "Against measurements on chalcogenide films and glasses, this method's mean error, and its root-mean-square error in a change, were: density 3% low and 4% (32 cases, and 1 with no value); Young's modulus 14% low and 20% (32 cases); index 7% high and 11% (18 cases); dielectric constant κ 4% high and 24% (8 cases, and 2 with no value); Tauc gap 22% low and 29% (27 cases). Over amorphous materials of all sorts, they were 1% high and 2% for 50 bond lengths, and 1% high and 13% for 53 coordination numbers. Between like materials the Tauc gap did no better than predicting no change. There were too few cases to judge dielectric constant κ. No formation energy or thermal conductivity was compared.", "properties": {"density": {"bar": "met", "least_change_taken_as_resolved": "10%"}, "Young's modulus": {"bar": "missed, with an error in a change of 20%, against a bar of 13% and 44% for predicting no change", "least_change_taken_as_resolved": "22%"}, "refractive index": {"bar": "missed, with an error in a change of 11%, against a bar of 3.5% and 22% for predicting no change", "least_change_taken_as_resolved": "13%"}, "mean bond length": {"bar": "missed, with an error in a change of 2.7% among films, against a bar of 2% and 22% for predicting no change", "least_change_taken_as_resolved": "4%"}, "mean coordination number": {"bar": "missed, with an error in a change of 13% (15% among films), against a bar of 10% and 69% for predicting no change", "least_change_taken_as_resolved": "17%"}}, "failed": {"Tauc gap, between like materials": "an error in a change of 29%, against a bar of 9% and 24% for predicting no change"}}, "atoms_in_the_cell": {"Ga": 8, "Ge": 30, "Se": 30, "Te": 31}, "density_g_per_cm3": 5.07, "youngs_modulus_gpa": 27.248, "mean_coordination": 2.828, "mean_bond_length_angstrom": 2.55, "formation_energy_ev_per_atom": -0.149, "bulk_modulus_gpa": 19.122, "shear_modulus_gpa": 10.791, "failures": [], "structure_from_the_learned_potential": {"cubic_cell_side_angstrom": 14.33, "positions_angstrom": {"Ga": [[1.509, 0.372, 7.372], [4.095, 1.847, 6.132], [6.249, 13.12, 6.417], [13.097, 13.158, 7.523], [0.925, 11.496, 3.377], [8.197, 3.82, 13.363], [3.367, 5.385, 10.197], [7.803, 6.181, 2.777]], "Ge": [[13.487, 4.284, 1.191], [8.415, 10.255, 9.36], [9.555, 7.799, 11.61], [11.314, 2.045, 13.79], [3.287, 9.569, 1.306], [1.422, 12.752, 10.912], [5.38, 3.415, 2.947], [10.626, 0.395, 4.009], [7.482, 12.277, 3.009], [0.426, 3.817, 10.253], [11.361, 10.196, 13.621], [0.583, 7.306, 1.833], [0.739, 3.689, 4.334], [13.329, 11.327, 0.476], [6.158, 7.7, 9.729], [9.505, 0.045, 7.958], [13.743, 13.822, 0.636], [1.336, 1.263, 3.609], [14.17, 6.601, 7.544], [2.035, 8.557, 5.05], [0.436, 10.031, 13.193], [2.833, 9.222, 8.574], [0.093, 6.48, 12.158], [6.945, 5.377, 9.524], [7.556, 7.335, 6.195], [10.271, 12.444, 5.05], [12.159, 10.948, 10.446], [8.891, 0.254, 11.764], [12.265, 1.831, 9.125], [4.989, 0.281, 9.538]], "Se": [[8.013, 0.966, 9.483], [4.915, 12.485, 8.289], [11.442, 13.658, 9.264], [1.048, 12.532, 8.444], [13.656, 2.586, 13.893], [1.964, 4.468, 11.998], [12.826, 8.899, 12.102], [2.072, 10.525, 11.542], [8.655, 12.323, 6.98], [1.355, 4.584, 2.06], [10.119, 11.252, 11.856], [7.63, 3.909, 3.547], [5.276, 4.001, 10.445], [9.418, 10.928, 3.424], [2.72, 0.004, 5.217], [6.588, 9.048, 7.772], [10.102, 3.79, 0.485], [13.006, 6.331, 0.082], [2.038, 10.866, 5.412], [6.468, 7.688, 4.134], [14.309, 1.541, 10.494], [3.148, 1.773, 8.388], [12.826, 5.103, 10.757], [1.889, 8.203, 14.072], [3.105, 7.868, 3.009], [7.293, 8.935, 11.392], [5.729, 11.754, 4.515], [10.633, 2.052, 11.538], [3.868, 7.758, 10.48], [13.625, 1.101, 6.794]], "Te": [[1.729, 4.8, 8.085], [3.713, 4.105, 4.855], [11.056, 14.03, 0.528], [6.542, 12.002, 0.581], [5.77, 9.395, 0.516], [14.09, 7.267, 5.018], [7.358, 4.862, 7.028], [3.548, 7.387, 6.747], [10.267, 7.15, 2.555], [3.338, 14.224, 11.707], [10.033, 8.173, 6.019], [12.078, 5.071, 7.767], [13.396, 13.004, 11.938], [4.505, 4.749, 0.847], [9.036, 5.133, 11.084], [8.233, 0.417, 2.689], [6.905, 5.924, 0.196], [6.573, 1.341, 6.084], [12.308, 3.262, 3.331], [5.1, 0.852, 2.514], [2.605, 1.161, 1.292], [13.793, 13.719, 3.448], [0.278, 8.562, 9.121], [10.343, 8.398, 8.883], [9.445, 8.595, 0.178], [6.892, 1.666, 12.966], [11.158, 5.367, 5.015], [12.32, 11.181, 6.086], [13.393, 9.775, 2.594], [2.58, 12.034, 1.417], [10.112, 1.842, 6.23]]}}, "structure_relaxed_by_dft": {"cubic_cell_side_angstrom": 14.371, "positions_angstrom": {"Ga": [[1.446, 0.367, 7.336], [4.043, 1.837, 6.196], [6.208, 13.127, 6.47], [13.074, 13.206, 7.592], [0.925, 11.524, 3.36], [8.261, 3.786, 13.416], [3.342, 5.431, 10.193], [7.773, 6.188, 2.767]], "Ge": [[13.588, 4.276, 1.188], [8.518, 10.254, 9.418], [9.633, 7.663, 11.509], [11.428, 2.079, 13.817], [3.319, 9.579, 1.28], [1.426, 12.866, 10.915], [5.389, 3.389, 2.913], [10.592, 0.566, 4.249], [7.529, 12.373, 3.069], [0.41, 3.822, 10.196], [11.435, 10.191, 13.677], [0.602, 7.324, 1.796], [0.805, 3.684, 4.345], [13.378, 11.412, 0.46], [6.19, 7.7, 9.726], [9.419, 14.367, 8.165], [13.828, 13.894, 0.736], [1.334, 1.248, 3.631], [14.239, 6.635, 7.492], [2.053, 8.584, 5.009], [0.49, 10.114, 13.224], [2.835, 9.32, 8.569], [0.101, 6.528, 12.11], [6.906, 5.359, 9.512], [7.557, 7.398, 6.171], [10.312, 12.56, 5.143], [12.257, 11.044, 10.527], [8.974, 0.184, 12.033], [12.255, 1.85, 9.13], [5.013, 0.343, 9.4]], "Se": [[7.945, 0.795, 9.801], [4.832, 12.497, 8.302], [11.455, 13.728, 9.366], [0.986, 12.579, 8.452], [13.776, 2.59, 13.9], [1.918, 4.531, 11.981], [12.924, 8.985, 12.122], [2.039, 10.59, 11.466], [8.654, 12.35, 7.052], [1.409, 4.607, 2.071], [10.152, 11.228, 11.93], [7.63, 3.924, 3.561], [5.228, 3.999, 10.43], [9.502, 11.086, 3.451], [2.727, 14.358, 5.22], [6.631, 9.103, 7.795], [10.191, 3.841, 0.446], [13.144, 6.321, 0.028], [2.074, 10.887, 5.382], [6.446, 7.713, 4.111], [14.342, 1.544, 10.485], [3.007, 1.804, 8.411], [12.862, 5.146, 10.683], [1.909, 8.251, 14.062], [3.141, 7.863, 2.98], [7.408, 8.856, 11.417], [5.771, 11.774, 4.545], [10.671, 2.026, 11.599], [3.895, 7.796, 10.492], [13.586, 1.09, 6.795]], "Te": [[1.756, 4.836, 8.044], [3.702, 4.082, 4.842], [11.149, 14.111, 0.562], [6.653, 12.043, 0.609], [5.82, 9.437, 0.549], [14.097, 7.351, 4.978], [7.273, 4.925, 7.003], [3.56, 7.431, 6.736], [10.276, 7.214, 2.567], [3.427, 14.268, 11.647], [10.027, 8.18, 5.931], [12.143, 5.045, 7.663], [13.454, 13.117, 12.017], [4.522, 4.807, 0.851], [9.018, 5.025, 11.026], [8.252, 0.483, 2.875], [6.946, 5.93, 0.172], [6.516, 1.335, 6.326], [12.3, 3.13, 3.254], [5.116, 0.822, 2.471], [2.609, 1.19, 1.315], [13.819, 13.727, 3.539], [0.254, 8.611, 9.087], [10.426, 8.353, 8.856], [9.522, 8.557, 0.215], [6.91, 1.649, 13.186], [11.234, 5.164, 4.963], [12.327, 11.224, 6.136], [13.412, 9.813, 2.561], [2.593, 12.041, 1.38], [10.026, 1.886, 6.527]]}}, "run_times": ["melt and quench on a learned NEP in LAMMPS, and an anneal on PET-MAD-S 1.6, 6 runs (96 to 101 atoms): 1,000 to 1,502 s each on 4 vCPUs (AMD EPYC).", "r²SCAN+rVV10 relaxation in VASP, 6 runs (96 to 101 atoms): 448 to 1,164 s each on 16 vCPUs (AMD EPYC).", "r²SCAN response to a field in VASP, 4 runs (96 to 101 atoms): 1,005 to 2,449 s each on 16 vCPUs (AMD EPYC, Intel Xeon).", "r²SCAN+rVV10 force constants in VASP, 4 runs (96 to 101 atoms): 527 to 1,086 s each on 16 vCPUs (AMD EPYC, Intel Xeon).", "r²SCAN+rVV10 elastic constants in VASP, 6 runs (96 to 101 atoms): 688 to 1,196 s each on 16 vCPUs (AMD EPYC).", "HSE06 levels in VASP, 4 runs (96 to 101 atoms): 194 to 256 s each on 16 vCPUs (AMD EPYC).", "r²SCAN optical spectrum in VASP, 4 runs (96 to 101 atoms): 565 to 802 s each on 16 vCPUs (AMD EPYC)."]}